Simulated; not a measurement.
{"formula": "LaAlTe3", "space_group": "C2/m", "property": "refractive index and optical absorption", "method": {"name": "r²SCAN+rVV10 by independent particles, moved to HSE06's gap, without excitons, local fields, phonons or spin–orbit coupling", "program": "dft", "known_error": "In our tests on 54 crystals with direct gaps over 1.2 eV, it missed the refractive index measured below the gap by 3% on average, while Abbe numbers were about a quarter too high, and absorption near the edge was often only half the measured."}, "notes": ["If p, d or f levels of Te form a band edge, spin–orbit coupling mixes them, which can brighten a weak or forbidden transition, though not one that parity forbids, and can shrink the spread between polarisations. r²SCAN+rVV10 misplaces the f levels of La, so the transitions from or to them are unreliable.", "The onsets share the error of HSE06's gap. In our tests on 150 semiconductors to which it gave 1 to 4 eV, HSE06 missed the measured gap by 0.3 eV on average, and was up to about 1 eV too narrow in ionic ones.", "The remaining notes are on the crystal's structure and ground state.", "Without spin–orbit coupling, a narrow gap in r²SCAN+rVV10 of a compound of Sb, Te, Hg or Tl can be too wide as well as too narrow."], "caution": "Some of these results are doubtful; see the notes after them.", "structure": {"cell": {"a": 13.844, "b": 9.915, "c": 4.786, "beta": 90.35}, "sites": [["La", "4i", 0.233, 0, 0.7628], ["Al", "4g", 0, 0.3128, 0], ["Te", "4i", 0.3976, 0, 0.2605], ["Te", "8j", 0.1415, 0.1972, 0.2606]], "relaxed_in": "r²SCAN+rVV10", "starting_structure": "a calculated one from the Alexandria database"}, "values": {"refractive_index_at_long_wavelengths": 2.95, "electronic_permittivity": 8.72, "refractive_index_at_589_nm": 3.48, "refractive_index_at_589_nm_by_polarisation": {"at 23° from c": 3.38, "along b": 3.51, "at 24° from a": 3.56}, "birefringence_at_long_wavelengths": 0.128, "birefringence_at_589_nm": 0.184, "abbe_number": null, "onset_of_direct_absorption_at_1_per_μm_eV": 2.01, "onset_above_band_gap_eV": 0.7, "onset_of_direct_absorption_at_10_per_μm_eV": 2.57, "direct_absorption_at_589_nm_per_μm": 1.6, "efficiency_of_an_ideal_solar_cell_0.5_μm_thick_by_direct_absorption_percent": 15.1}, "ground_state": {"method": "r²SCAN+rVV10", "program": "dft", "energy_above_hull_meV_per_atom": 68, "magnetic_order": "none"}, "notes_on_the_results": {"notes": ["Every transition is moved up by 0.31 eV, which makes the least direct gap 1.48 eV, as in HSE06. The band gap in HSE06 is 1.31 eV, and without phonons nothing is absorbed between the two.", "The transition across r²SCAN+rVV10's least direct gap, at Γ, is forbidden or nearly so: its Kane energy 2|p|²/m is under 0.01 eV. The first transition at that point whose mean Kane energy is 1 eV or more lies 0.76 eV higher.", "Direct absorption that is under 1 per μm, but can still matter in a thick piece, begins at the least direct gap of 1.48 eV.", "Some polarisation reaches 1 per μm at 1.97 eV, and at 2.13 eV all of them do, a spread of 0.16 eV. The first polarisation lies at 5° from a and the last at 12° from c, 84° apart.", "Up to 8 eV, the mean ε₂, smoothed by 0.1 eV, has a peak of 15 at 4.6 eV.", "Light of 589 nm lies above the direct gap, so the index there is the real part of a complex one, which we haven't tested and which can change fast with the wavelength. The mean index rises by 0.4865 from 656 to 486 nm, for an Abbe number of 5.1, which doesn't count, since the crystal absorbs at or near those wavelengths.", "Sunlight (AM1.5G) offers 35.6 mA/cm² above the band gap of 1.31 eV, of which a film 500 nm thick on a mirror, with no reflection at its front, absorbs 16.5 by direct transitions. With only the radiative loss of a perfect absorber with that gap, a film's efficiency would be 15.1%.", "Spin–orbit coupling, which is left out, narrows the least direct gap by 0.27 eV, and may move the onsets by as much. The absorption at 589 nm could then be much stronger."]}, "run_times": {"this_property": ["HSE06 single point with band energies (10 atoms, 54 k-points, bands at 5 k-points): 46 s on 16 vCPUs (AMD EPYC).", "r²SCAN+rVV10 single point with independent-particle optics (10 atoms, 96 k-points, 143 bands, k·p interpolation between the k-points): 1.9 min on 4 vCPUs (AMD EPYC).", "r²SCAN+rVV10 single point with independent-particle optics (10 atoms, 96 k-points, 1 k-point for the optics, 41 empty bands): 39 s on 4 vCPUs (AMD EPYC).", "Together these used 23 vCPU-minutes."]}}